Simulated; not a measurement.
{"formula": "Sc3Hf2Zn3", "space_group": "Immm", "property": "relaxed structure and formation energy", "method": {"name": "r²SCAN", "program": "dft", "known_error": "On alloys and other crystals with few anions or none in our tests, it missed measured formation enthalpies by 0.05 eV per atom and volumes by 1.5% on average. Its competing phases and elements may have used any of our builds. Put on one zero, their energies agreed within 0.13 meV per atom in nine of ten, but about one magnetic run in fifty ended in another state."}, "notes": ["A learned potential took the relaxation's first steps, and DFT finished it. No distortion of lower symmetry was looked for, except any that an order of spins or orbitals brings, so the crystal may be unstable against one.", "The values with spin–orbit coupling rest on a further run, with no atom moved. All the others leave it out.", "The hull is built from a list of measured and predicted phases of these elements, in the same method. Most of those were relaxed by a learned potential and then loosely by DFT, which in a few left the potential's cell as it was.", "In our tests the cohesive energies of 22 transition metals missed by 0.4 eV per atom on average, and a compound carries its elements' errors in proportion.", "The states at the Fermi level are averaged over about 0.1 eV.", "A label such as Sc1 counts that element's sites, in the structure's order.", "The formation energy is relative to hcp Sc (ferromagnetic in r²SCAN, unlike the real metal; the moments lower that metal by about 40 meV per Sc atom), hcp Hf and hcp Zn.", "Our list of phases has no other structure of this formula, so none was compared."], "values": {"formation_energy_eV_per_atom": -0.265, "energy_above_hull_meV_per_atom": 41, "cohesive_energy_eV_per_atom": 3.92, "band_gap_eV": 0.0, "states_at_fermi_level_per_eV_per_atom": 0.61, "unenhanced_sommerfeld_coefficient_mJ_per_K2_per_mol_of_atoms": 1.45, "density_g_per_cm3": 7.32, "volume_Å3_per_atom": 19.51, "magnetic_order": "none", "formation_energy_with_spin_orbit_eV_per_atom": -0.266, "band_gap_with_spin_orbit_eV": 0.0, "states_at_fermi_level_with_spin_orbit_per_eV_per_atom": 0.63, "dimensions_of_bonding": 3, "is_polar": false, "nearest_neighbours_Å": {"Sc–Zn": 2.79, "Hf–Zn": 2.84}, "neighbours": {"Sc1": "8 Zn (4 at 2.79 and 4 at 2.90 Å) and 6 Sc (2 at 3.29 and 4 at 3.43 Å)", "Sc2": "6 Zn (4 at 2.91 and 2 at 2.96 Å), 4 Hf (2 at 3.19 and 2 at 3.32 Å) and 4 Sc (2 at 3.29 and 2 at 3.43 Å)", "Hf": "2 Zn at 2.84 Å, 6 Hf (4 at 3.00 and 2 at 3.29 Å) and 4 Sc (2 at 3.19 and 2 at 3.32 Å) [anticuboctahedron]", "Zn1": "8 Sc (4 at 2.90 and 4 at 2.96 Å) and 6 Zn at 3.29 Å", "Zn2": "6 Sc (2 at 2.79 and 4 at 2.91 Å), 2 Hf at 2.84 Å and 4 Zn at 3.29 Å"}, "lowest_mixture_of_other_formulas": [{"formula": "ScZn", "space_group": "Pm-3m", "share_of_atoms": 0.75, "formation_energy_eV_per_atom": -0.407, "structure_is_from": "the Materials Project"}, {"formula": "Hf", "share_of_atoms": 0.25}], "energy_above_that_mixture_meV_per_atom": 41}, "structure": {"cell": {"a": 3.289, "b": 4.782, "c": 19.854}, "sites": [["Sc", "2a", 0, 0, 0], ["Sc", "4j", 0.5, 0, 0.3758], ["Hf", "4i", 0, 0, 0.2305], ["Zn", "2c", 0.5, 0.5, 0], ["Zn", "4j", 0.5, 0, 0.1137]], "relaxed_in": "r²SCAN", "before_relaxation": {"source": "a calculated one from the Alexandria database", "space_group": "Immm", "cell": {"a": 3.295, "b": 4.806, "c": 19.991}, "sites": [["Sc", "2a", 0, 0, 0], ["Sc", "4j", 0.5, 0, 0.375], ["Hf", "4i", 0, 0, 0.2311], ["Zn", "2c", 0.5, 0.5, 0], ["Zn", "4j", 0.5, 0, 0.1136]]}}, "notes_on_the_results": {"notes": ["No lower state came from starting with parallel or opposed spins."]}, "run_times": {"relaxation_and_ground_state": ["The learned potential PET-MAD, first guess at the structure, which DFT may not use (8 atoms): 10 s on 4 vCPUs (AMD EPYC).", "r²SCAN single point, 8 runs (8 atoms): from 11 s (288 k-points, light settings) to 27 s (288 k-points, spin-polarised, light settings) on 4 vCPUs (AMD EPYC), summing to 2.5 min.", "r²SCAN single point, 4 runs (16 atoms, spin-polarised, light settings): from 11 s to 22 s (both of those: 144 k-points) on 16 vCPUs (AMD EPYC), summing to 74 s.", "r²SCAN relaxation (8 atoms, 336 k-points, 6 steps): 13 s on 16 vCPUs (AMD EPYC).", "r²SCAN single point with band energies (8 atoms, 336 k-points, bands at 229 k-points): 10 s on 16 vCPUs (AMD EPYC).", "r²SCAN single point with density of states (8 atoms, 120 k-points, 960-point k-mesh for the density of states): 17 s on 4 vCPUs (AMD EPYC).", "r²SCAN+SOC single point with density of states (8 atoms, 120 k-points, 960-point k-mesh for the density of states): 20 s on 16 vCPUs (AMD EPYC).", "Together these used 43 vCPU-minutes."]}}